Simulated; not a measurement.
{"material": "amorphous SiO₂/largely crystalline HfO₂ with an oxide layer of 75% V and 25% Nb", "family": "dipole layers between amorphous silica and largely crystalline hafnia", "design": {"dopant": "V", "codopant": "Nb", "share": 25}, "added_cations_1e14_per_cm2": {"Nb": 1.81, "V": 5.44}, "method": "Learned potentials made this structure. NEP89 quenched the two films, and PET-MAD relaxed them, and then, with every mass set to 25 u, melted the middle of the stack at 5000 K, held it at 3200 K for 4.5 ps, cooled it to 1400 K in 9 ps and then to 100 K, and relaxed it. r²SCAN at 500 eV (PAW, Γ point, dipole correction) then relaxed it for up to 12 steps, towards 0.12 eV/Å. Atoms tagged 0 stayed where the potentials put them, and those tagged 2 moved as one body. The undoped stacks' and crystalline oxides' values were calculated beforehand in the DFT code, with the same PAW files. A threshold shift is the vacuum step of a blank, which is the same stack with a layer of HfO₂, less this stack's.", "check_against_measurements": "This method missed its check: for six elements, differences between mean shifts were 0.32 V off, where 0.25 was allowed and predicting no change gives 0.44. That supports a large change's direction, and not its size. The other quantities are unchecked. No measured shift was compared for Nb. No measured shift was compared for V.", "limits": "There is no silicon channel, gate metal or fixed charge, and the layer was put at the interface by hand. The potentials have no explicit long-range electrostatics. PET-MAD's energies favour large dipoles more than r²SCAN's do, so it probably exaggerates differences between layers. The slab's free faces can set its gap. The melt's height is fixed by an assumed volume for each oxide, which the added thickness mostly repeats.", "note": "This is one small glass. Its step scatters from glass to glass by 0.6 to 1.2 V, depending on the layer, so only the mean of many is a prediction. A state's shares are as the DFT code divides it among the atoms, and another division would give other shares.", "zero_of_the_shifts": "The blank only adds HfO₂ to HfO₂, which should shift nothing, yet its vacuum step lies 0.26 ± 0.05 V from that of the stack with no layer, for an unknown cause. So the zero of these shifts is unsure by about that much, and those from the blank were mostly more negative than the measured ones.", "threshold_shift_of_all_cells_V": {"mean": -0.271, "standard_error": 0.072, "cells": 125, "mean_from_the_stack_with_no_layer": -0.012}, "r2SCAN": {"vacuum_step_hafnia_less_silica_eV": -1.289, "slab_gap_eV": 2.513, "highest_filled_state_shares": {"O": 0.93, "Si": 0.0, "Hf": 0.04, "Nb": 0.0, "V": 0.02}, "lowest_empty_state_shares": {"O": 0.26, "Si": 0.0, "Hf": 0.02, "Nb": 0.01, "V": 0.71}, "threshold_shift_V": 0.338, "largest_force_left_eV_per_angstrom": 0.344, "dopants": {"Nb": {"effective_coordination_number": 6.8, "oxygen_bond_angstrom": 2.047, "share_of_its_oxygens_on_Si": 0.0, "share_of_its_oxygens_on_Hf": 0.92}, "V": {"effective_coordination_number": 3.74, "oxygen_bond_angstrom": 1.702, "share_of_its_oxygens_on_Si": 0.15, "share_of_its_oxygens_on_Hf": 0.5}}, "Si_O_Si_bridges": 46, "oxygens_on_one_Si": 4, "O_O_bonds": 0}, "structure_from_the_learned_potentials": {"cell_angstrom": [10.5, 10.5, 30.0], "elements": "O O O O Si O O Si O O O Si O O Si O O Si O O O O O O O O O O Si O Si O Si O O Si O Si O O O O Si O Si O O Si O O Si Si Si O O Si O O O O O Si Si O Si Si O Si Si Si O O O O O O O O O O Hf Hf Hf Hf Hf O Hf O O Hf Hf O O O O O O O O Hf O O O Hf Hf O Hf O O Hf Hf O Hf O O Hf O O O O O O Hf O O Hf Hf Hf O O Hf Hf Hf O Hf O O O O O O O O O Nb O O O O O O O O O O O O V V O O V O O O O O V Nb V V O", "tags": "0100001010110000100011001011011001110111011010101010100011111110001101102121212122212111221212222211221212211112222121111221121121112222111112211111111111111111111111111111", "positions_angstrom": [[1.927, 1.31, 7.669], [7.173, 9.712, 12.328], [3.949, 4.829, 5.898], [0.362, 1.265, 5.548], [1.901, 1.433, 6.036], [4.692, 8.739, 5.414], [6.909, 6.226, 12.254], [2.369, 4.428, 6.028], [1.364, 1.294, 12.051], [0.579, 6.617, 7.472], [0.443, 6.474, 11.829], [5.509, 5.562, 12.757], [9.398, 4.539, 7.249], [5.057, 4.369, 8.099], [8.849, 8.543, 6.094], [2.846, 0.21, 5.522], [0.871, 9.106, 12.02], [0.757, 1.27, 8.786], [10.086, 7.746, 5.373], [2.122, 8.178, 5.893], [9.472, 0.395, 11.727], [8.859, 4.836, 11.359], [7.41, 8.107, 5.461], [7.438, 3.297, 8.474], [5.238, 2.564, 9.751], [5.612, 6.641, 6.708], [4.865, 7.966, 9.661], [2.51, 7.657, 10.634], [5.364, 5.053, 6.668], [0.687, 3.887, 11.929], [4.19, 2.721, 12.419], [6.166, 9.104, 7.532], [8.04, 3.655, 6.997], [3.094, 3.113, 11.279], [0.196, 5.13, 9.577], [8.952, 8.111, 9.273], [9.86, 1.13, 7.981], [0.526, 0.065, 11.435], [4.965, 1.345, 11.948], [0.937, 2.553, 9.75], [2.357, 2.89, 5.475], [8.256, 9.42, 9.902], [7.618, 5.745, 10.896], [6.804, 4.389, 6.187], [1.543, 2.704, 11.26], [1.598, 4.3, 7.484], [4.446, 8.98, 12.069], [5.981, 8.136, 6.224], [7.244, 1.185, 10.635], [1.528, 5.65, 5.273], [5.642, 1.212, 10.48], [9.491, 1.085, 6.394], [6.07, 3.774, 9.165], [8.904, 10.156, 5.942], [3.611, 9.394, 7.72], [0.962, 7.053, 5.955], [5.225, 3.967, 12.569], [10.474, 7.996, 9.792], [8.105, 6.847, 9.831], [0.852, 0.029, 9.826], [6.437, 4.892, 10.228], [8.06, 10.4, 11.162], [4.064, 7.732, 11.082], [8.875, 8.168, 7.668], [4.966, 9.235, 8.611], [0.256, 5.11, 7.987], [4.367, 6.375, 11.931], [10.434, 5.083, 11.177], [3.306, 9.262, 6.12], [0.965, 7.799, 11.06], [5.128, 0.009, 9.568], [8.444, 2.309, 6.174], [2.421, 6.644, 24.665], [2.375, 0.252, 21.032], [2.417, 1.395, 24.668], [1.207, 6.976, 16.078], [5.918, 9.084, 24.723], [4.153, 3.158, 19.036], [4.166, 1.434, 22.713], [2.247, 9.507, 17.324], [9.419, 5.273, 23.193], [4.169, 2.688, 24.297], [0.67, 7.936, 24.295], [9.55, 4.462, 19.325], [7.668, 7.937, 24.295], [1.144, 0.624, 18.899], [0.632, 7.034, 20.63], [9.478, 0.331, 20.905], [7.668, 1.437, 22.712], [0.669, 2.686, 24.296], [0.66, 1.746, 20.546], [2.419, 9.085, 24.727], [2.46, 8.121, 20.858], [0.67, 4.158, 22.907], [0.665, 1.436, 22.711], [2.419, 3.836, 24.725], [9.417, 6.641, 24.665], [7.666, 6.687, 22.71], [4.13, 5.642, 19.106], [0.53, 0.315, 16.936], [5.917, 6.643, 24.665], [9.419, 3.832, 24.718], [9.294, 8.022, 20.73], [2.421, 0.023, 23.198], [9.128, 9.462, 19.252], [5.918, 1.394, 24.668], [5.918, 5.273, 23.194], [9.326, 2.873, 20.673], [9.496, 5.571, 21.087], [7.593, 6.929, 20.608], [4.179, 1.784, 20.592], [7.668, 9.41, 22.907], [5.919, 0.023, 23.197], [9.419, 9.081, 24.718], [5.919, 3.835, 24.722], [7.656, 1.705, 20.62], [4.166, 6.684, 22.708], [4.576, 3.768, 15.826], [6.065, 8.187, 14.12], [1.077, 1.872, 15.848], [5.845, 5.587, 21.038], [4.168, 4.158, 22.908], [4.168, 7.935, 24.295], [7.474, 0.28, 19.204], [3.838, 6.342, 16.359], [7.669, 2.688, 24.296], [2.741, 2.757, 15.524], [5.826, 4.414, 19.308], [4.169, 9.408, 22.908], [2.403, 5.577, 21.042], [2.422, 4.308, 19.373], [4.136, 6.955, 20.605], [9.42, 0.023, 23.195], [0.672, 9.409, 22.909], [2.419, 5.273, 23.195], [7.668, 4.159, 22.906], [5.878, 0.274, 21.057], [7.398, 8.327, 19.02], [5.953, 2.865, 20.795], [5.813, 10.022, 17.3], [0.843, 9.679, 15.189], [9.419, 1.391, 24.668], [0.668, 6.684, 22.711], [0.693, 3.216, 19.114], [5.827, 9.574, 19.432], [4.135, 8.441, 19.078], [9.333, 1.539, 17.445], [2.219, 4.301, 17.2], [5.539, 0.203, 14.554], [0.701, 8.692, 19.361], [7.451, 2.931, 18.841], [9.053, 4.113, 17.216], [7.702, 5.467, 19.284], [0.654, 5.748, 19.089], [2.21, 4.725, 14.692], [9.604, 9.525, 17.386], [3.242, 8.588, 14.776], [5.201, 5.259, 15.979], [2.265, 5.615, 16.083], [6.808, 2.019, 16.282], [4.176, 0.324, 19.22], [8.17, 2.68, 17.266], [3.975, 1.34, 16.444], [5.844, 8.159, 20.851], [6.228, 5.073, 17.284], [3.406, 2.341, 13.754], [5.686, 5.713, 14.373], [5.695, 9.435, 13.272], [2.451, 9.541, 19.432], [1.994, 8.617, 15.771], [5.534, 0.746, 16.198], [2.427, 2.829, 20.865]]}, "structure_after_r2SCAN": {"cell_angstrom": [10.5, 10.5, 30.0], "elements": "O O O O Si O O Si O O O Si O O Si O O Si O O O O O O O O O O Si O Si O Si O O Si O Si O O O O Si O Si O O Si O O Si Si Si O O Si O O O O O Si Si O Si Si O Si Si Si O O O O O O O O O O Hf Hf Hf Hf Hf O Hf O O Hf Hf O O O O O O O O Hf O O O Hf Hf O Hf O O Hf Hf O Hf O O Hf O O O O O O Hf O O Hf Hf Hf O O Hf Hf Hf O Hf O O O O O O O O O Nb O O O O O O O O O O O O V V O O V O O O O O V Nb V V O", "tags": "0100001010110000100011001011011001110111011010101010100011111110001101102121212122212111221212222211221212211112222121111221121121112222111112211111111111111111111111111111", "positions_angstrom": [[1.927, 1.31, 7.669], [7.139, 9.674, 12.429], [3.949, 4.829, 5.898], [0.362, 1.265, 5.548], [1.901, 1.433, 6.036], [4.692, 8.739, 5.414], [6.776, 6.262, 12.282], [2.369, 4.428, 6.028], [1.299, 1.366, 12.04], [0.579, 6.617, 7.472], [0.506, 6.526, 11.813], [5.355, 5.594, 12.714], [9.398, 4.539, 7.249], [5.057, 4.369, 8.099], [8.849, 8.543, 6.094], [2.846, 0.21, 5.522], [0.826, 9.158, 12.052], [0.757, 1.27, 8.786], [10.086, 7.746, 5.373], [2.122, 8.178, 5.893], [9.418, 0.401, 11.739], [8.842, 4.995, 11.446], [7.41, 8.107, 5.461], [7.438, 3.297, 8.474], [5.241, 2.581, 9.752], [5.612, 6.641, 6.708], [4.87, 7.984, 9.673], [2.475, 7.824, 10.58], [5.364, 5.053, 6.668], [0.629, 3.928, 11.917], [4.061, 2.816, 12.299], [6.166, 9.104, 7.532], [8.04, 3.655, 6.997], [3.009, 3.17, 11.108], [0.148, 5.162, 9.579], [8.884, 8.161, 9.284], [9.86, 1.13, 7.981], [0.478, 0.111, 11.452], [4.782, 1.388, 11.923], [0.833, 2.58, 9.718], [2.357, 2.89, 5.475], [8.17, 9.461, 9.925], [7.559, 5.813, 10.941], [6.804, 4.389, 6.187], [1.461, 2.755, 11.208], [1.598, 4.3, 7.484], [4.416, 9.018, 12.098], [5.981, 8.136, 6.224], [7.146, 1.182, 10.776], [1.528, 5.65, 5.273], [5.563, 1.225, 10.506], [9.491, 1.085, 6.394], [6.077, 3.785, 9.167], [8.904, 10.156, 5.942], [3.611, 9.394, 7.72], [0.962, 7.053, 5.955], [5.156, 4.003, 12.449], [10.401, 8.054, 9.82], [8.023, 6.914, 9.861], [0.851, 0.053, 9.852], [6.46, 4.899, 10.227], [7.986, 10.391, 11.236], [4.016, 7.81, 11.066], [8.875, 8.168, 7.668], [4.966, 9.235, 8.611], [0.256, 5.11, 7.987], [4.238, 6.412, 11.866], [10.413, 5.161, 11.183], [3.306, 9.262, 6.12], [0.939, 7.882, 11.051], [5.104, 0.022, 9.562], [8.444, 2.309, 6.174], [1.722, 7.379, 24.703], [1.709, 0.974, 21.061], [1.718, 2.13, 24.706], [0.767, 7.596, 15.807], [5.22, 9.819, 24.762], [3.449, 3.85, 19.089], [3.467, 2.169, 22.752], [1.567, 10.126, 17.38], [8.721, 6.008, 23.231], [3.47, 3.422, 24.336], [-0.029, 8.671, 24.333], [8.896, 5.194, 19.31], [6.969, 8.672, 24.333], [0.504, 1.334, 18.924], [-0.055, 7.766, 20.682], [8.8, 1.059, 20.937], [6.969, 2.172, 22.751], [-0.03, 3.421, 24.334], [-0.034, 2.467, 20.554], [1.721, 9.82, 24.765], [1.797, 8.849, 20.911], [-0.028, 4.893, 22.945], [-0.034, 2.17, 22.75], [1.72, 4.57, 24.763], [8.719, 7.376, 24.704], [6.967, 7.421, 22.749], [3.483, 6.344, 19.13], [-0.094, 0.965, 16.965], [5.218, 7.378, 24.703], [8.72, 4.567, 24.757], [8.607, 8.738, 20.8], [1.722, 0.758, 23.236], [8.449, 10.152, 19.292], [5.22, 2.129, 24.706], [5.22, 6.008, 23.232], [8.6, 3.593, 20.619], [8.798, 6.282, 21.113], [6.929, 7.602, 20.64], [3.473, 2.478, 20.621], [6.97, 10.144, 22.946], [5.22, 0.758, 23.236], [8.721, 9.816, 24.757], [5.221, 4.57, 24.76], [6.956, 2.41, 20.644], [3.468, 7.419, 22.746], [3.793, 4.28, 16.187], [5.831, 8.292, 14.285], [0.665, 2.493, 15.932], [5.16, 6.305, 21.076], [3.47, 4.892, 22.946], [3.47, 8.67, 24.333], [6.799, 0.941, 19.27], [3.38, 6.912, 16.074], [6.97, 3.422, 24.334], [2.338, 3.151, 15.287], [5.137, 5.084, 19.36], [3.47, 10.142, 22.947], [1.724, 6.306, 21.071], [1.748, 5.038, 19.411], [3.462, 7.658, 20.636], [8.722, 0.758, 23.234], [-0.026, 10.144, 22.947], [1.72, 6.007, 23.233], [6.97, 4.894, 22.944], [5.172, 0.989, 21.088], [6.742, 8.981, 19.071], [5.261, 3.581, 20.851], [5.293, 10.569, 17.367], [0.257, 10.353, 15.187], [8.72, 2.126, 24.706], [-0.031, 7.419, 22.749], [0.025, 3.947, 19.132], [5.155, 10.255, 19.48], [3.457, 9.122, 19.108], [8.724, 2.23, 17.552], [1.51, 5.281, 17.301], [5.369, 0.368, 14.502], [0.019, 9.413, 19.434], [6.616, 3.498, 18.776], [8.28, 4.753, 17.228], [7.007, 6.095, 19.336], [-0.055, 6.504, 19.136], [1.674, 5.08, 14.661], [8.953, 10.208, 17.428], [2.754, 9.446, 14.867], [4.639, 5.694, 15.954], [1.756, 6.19, 15.931], [6.282, 2.501, 16.147], [3.512, 1.016, 19.222], [7.483, 3.278, 17.28], [3.576, 1.704, 16.172], [5.168, 8.875, 20.898], [5.602, 5.7, 17.29], [3.18, 2.659, 13.62], [5.294, 5.715, 14.334], [5.611, 9.516, 13.343], [1.787, 10.238, 19.478], [1.438, 9.311, 15.759], [5.139, 1.122, 16.078], [1.723, 3.54, 20.903]]}, "run_times": ["melt and quench of 2 cells with the learned potential PET-MAD, 64 runs (172 atoms): 3,737 to 7,446 s each on 4 vCPUs (AMD EPYC, Intel Xeon).", "r²SCAN relaxation, 128 runs (172 atoms): 113 to 1,363 s each on 16 vCPUs (AMD EPYC, Intel Xeon).", "HSE06 single point, 4 runs (172 atoms): 660 to 1,230 s each on 16 vCPUs (AMD EPYC, Intel Xeon)."]}